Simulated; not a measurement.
{"molecule": "Ru(NMe2)", "what": "How (dimethylamido)ruthenium ionises, takes up an electron and breaks into ions, in the gas", "formula": "C2H6NRu", "ligands": {"NMe2": "dimethylamido"}, "about": "Each species is calculated as one molecule in vacuum, in its lowest form found. Molecules are chosen to fill series, and some have never been made.", "series": ["The ions of M(NMe2), in the gas", "The ions of RuX, in the gas", "The ions of Ru(NMe2)ₙ, in the gas", "Ions by the loss of NMe2 from M(NMe2), in the gas", "Ions by the loss of X from RuX, in the gas", "Ions by the loss of NMe2 from Ru(NMe2)ₙ, in the gas"], "method": {"program": "PySCF 2.15.1, with density fitting. Our own code converges most of its orbitals, by direct minimisation, moves the atoms, and does some of its sums in a faster order.", "structures": "Relaxed in ωB97X-D3(BJ) and def2-TZVP (def2-SVP on C and H past 12 atoms), with core potentials beyond Kr, and with diffuse s and p functions for an anion. Differences of its forces gave the harmonic vibrations. Hirshfeld's charges and spins rest on spherical, spin-restricted Hartree–Fock atoms in their ground configurations, with fractional fillings.", "search": "A neutral's shapes, conformers and spins were searched with the learned potential OrbMol-v2, and then with DFT. Each ion was relaxed in its likely spins, first in def2-SVP, from the neutral's structure, from forms that the potential proposed and, with up to 8 atoms, from stretched and bent ones. NMe2⁺ also started with a hydrogen moved on to the radical's N, O or S. An ion is given in the lowest form that any start reached, even if its bonds changed. Other isomers weren't searched for, and may lie lower.", "energies": "Differences of single points on those structures, with all electrons and scalar relativity (X2C), in x2c-TZVPPall with diffuse s, p and d functions (on H, x2c-TZVPall with a diffuse s). Each electronic state is the lowest found in ωB97X-D3(BJ), and the other methods start from it. Open shells are unrestricted, and so is a singlet where that was found to lower it. The main method is ωB97M-V, whose VV10 term is added after convergence, and B2GP-PLYP is a double hybrid. Each species has the spin that is lowest in ωB97M-V, unless all three other functionals put another lower. PBE0, and r²SCAN more so, tend to spread a hole or an extra electron too widely, which makes such ions too stable. An anion counts only if it holds its electron, in ωB97M-V and at its own structure, since the energy of one that doesn't depends on the basis.", "CCSD(T)": "On BHandHLYP's determinant of the same state, in x2c-QZVPPall with diffuse s to f functions (on H, x2c-TZVPPall with diffuse s and p). The empty orbitals are cut to the natural ones with fillings over about 10⁻⁴, and MP2 adds the rest. The valence is correlated, with the outer core of groups 1 to 12 and the filled d shell of groups 13 and 14. It isn't extrapolated to a complete basis.", "shared_terms": "Every method's value includes the same spin–orbit shift, from two-component X2C with Boettger's screening, in a split-valence basis, with 30% exact and 70% non-collinear Slater exchange, whose spin part is scaled where a transition metal's spin would otherwise change. In tests that scaling itself lowered a state by up to 0.14 eV (2% of an ionisation energy), and which states had it isn't recorded. The shift can also miss much of a degenerate level's lowering, which matters most in small radicals of heavy metals. Adiabatic values and thresholds are for 0 K, with the same unscaled zero-point energies. Vertical ones have none. An affinity is positive where the anion lies below the neutral.", "neutrals_whose_search_was_refined_in_PBE0-D3(BJ)_in_dft": ["NMe2"]}, "checks_against_measurements": ["On 24 measured vertical ionisation energies of transition metals' compounds (d⁰ and d¹⁰ halides and oxides, metallocenes and two carbonyls), ωB97M-V is off by a mean of 0.22 eV (2.3%), which passes the limit of 5% that was set beforehand, as do its trends. It had no case like this one, so this counts as unchecked.", "On 23 measured adiabatic ionisation energies of transition metals' compounds (small oxides, carbonyls, Cp compounds and three monofluorides), ωB97M-V is off by a mean of 0.22 eV (2.9%), which passes the limit of 5% that was set beforehand, as do its trends. It had no case like this one, so this counts as unchecked.", "On 36 measured adiabatic electron affinities of transition metals' compounds (mostly oxides and carbonyls, with only two halides), ωB97M-V is off by a mean of 0.20 eV (9.8%), which passes the limit of 12% that was set beforehand, as do its trends. It had no case like this one, so this counts as unchecked.", "On 14 measured vertical detachment energies (two thirds of them of metal halides' closed-shell anions), ωB97M-V is off by a mean of 0.13 eV (2.7%), but that is too few to judge. It gave no value for 1 more. Its mean signed error is -2.0%, and its largest is 0.22 eV. Its differences between related molecules are 17% off, and 5 of the 5 that are clearly not zero have the right sign. The other methods' mean errors are PBE0-D3(BJ) 11.1% on 14, r²SCAN-D4 15.0% on 14, B2GP-PLYP-D3(BJ) 5.4% on 14, CCSD(T) 1.2% on 14.", "On 16 measured thresholds of dissociative ionisation (of halomethanes, three hydrides and three carbonyls), ωB97M-V is off by a mean of 0.25 eV (2.1%), which passes the limit of 3% that was set beforehand, as do its trends. It had no case like this one, so this counts as unchecked.", "Vertical affinities and the other thresholds have no check of their own."], "check_of_the_search": "120 of these molecules, of up to 25 atoms, were drawn at random and calculated again from other starts, with twice the search. Of 63 main-group ones, 59 kept their ionisation energies and adiabatic affinity within 0.05 eV (about 0.5% of an ionisation energy), and in 1 a value changed by over 0.2 eV or only one search found the ion. Of 57 with a transition metal, 54 kept their ionisation energies and adiabatic affinity within 0.05 eV (about 0.5% of an ionisation energy), and in none a value changed by over 0.2 eV or only one search found the ion.", "check_in_a_second_code": "Psi4 1.11 repeated ωB97M-V's single points for 56 small molecules drawn at random, from its own first guess and with no search for the electronic state. Of 99 adiabatic ionisation energies and affinities, 88 agree within 0.02 eV (about 0.2% of an ionisation energy, or 1% of an affinity), and 9 differ by over 0.1 eV. In 8 of those Psi4's total energies are the higher, as they would be if it stopped in a higher state. The median difference is 0.3 meV. ", "doubts": ["One determinant may give only part of the spin–orbit lowering of the free Ru, so thresholds that produce it may be too high.", "One determinant may give only part of the spin–orbit lowering of the free Ru⁺, so thresholds that produce it may be too high.", "One determinant may give only part of the spin–orbit lowering of the free Ru⁻, so thresholds that produce it may be too high.", "Some of these results are doubtful; see the notes after them."], "ionisation": {"vertical_ionisation_energy": {"eV": {"ωB97M-V": 6.8, "PBE0-D3(BJ)": 6.7, "r²SCAN-D4": 6.72, "B2GP-PLYP-D3(BJ)": 6.8, "CCSD(T)": 6.81}, "agreement": "They agree on its sign, and span 0.11 eV (2% of ωB97M-V's).", "of_which_eV": {"spin–orbit": 0.02}}, "adiabatic_ionisation_energy": {"eV": {"ωB97M-V": 6.75, "PBE0-D3(BJ)": 6.66, "r²SCAN-D4": 6.67, "B2GP-PLYP-D3(BJ)": 6.78, "CCSD(T)": 6.76}, "agreement": "They agree on its sign, and span 0.12 eV (2% of ωB97M-V's).", "of_which_eV": {"zero-point": -0.01, "spin–orbit": 0.02}}, "the_ion's_relaxation_from_the_neutral's_structure_in_ωB97M-V_eV": -0.04, "the_orbital_that_is_emptied_in_ωB97M-V": {"percent_on": {"Ru 4d": 97}, "rms_radius_Å": 1.1, "without_that_electron_it_is_a": "quintet"}}, "attachment": {"vertical_electron_affinity": {"eV": {"ωB97M-V": 0.61, "PBE0-D3(BJ)": 0.57, "r²SCAN-D4": 0.67, "B2GP-PLYP-D3(BJ)": 0.54, "CCSD(T)": 0.78}, "agreement": "They agree on its sign, and span 0.24 eV (39% of ωB97M-V's).", "of_which_eV": {"spin–orbit": 0.0}}, "adiabatic_electron_affinity": {"eV": {"ωB97M-V": 0.68, "PBE0-D3(BJ)": 0.62, "r²SCAN-D4": 0.71, "B2GP-PLYP-D3(BJ)": 0.58, "CCSD(T)": 0.81}, "agreement": "They agree on its sign, and span 0.23 eV (34% of ωB97M-V's).", "of_which_eV": {"zero-point": 0.03, "spin–orbit": 0.0}}, "anion's_vertical_detachment_energy": {"eV": {"ωB97M-V": 0.66, "PBE0-D3(BJ)": 0.61, "r²SCAN-D4": 0.71, "B2GP-PLYP-D3(BJ)": 0.59, "CCSD(T)": 0.81}, "agreement": "They agree on its sign, and span 0.22 eV (33% of ωB97M-V's).", "of_which_eV": {"spin–orbit": 0.0}}, "the_ion's_relaxation_from_the_neutral's_structure_in_ωB97M-V_eV": -0.03, "the_extra_electron's_orbital_in_the_relaxed_anion_in_ωB97M-V": {"percent_on": {"Ru 5s": 83, "Ru 4d": 7, "beyond the free atoms' filled and partly filled shells": 9}, "rms_radius_Å": 2.6, "without_that_electron_it_is_a": "quartet"}}, "breaking": {"a_threshold_is": "The least energy that an electron has to bring, for two parts at rest in their lowest forms. An ion can appear later than that, since no barrier or rate of breaking is calculated, and attachment happens only at the molecule's resonances, which aren't calculated either. A negative threshold means that the step gives out energy. To break a bond into neutrals or an ion pair, an electron usually has to excite the molecule first, which can take several eV more than the energy given. Only the breaks that are listed were calculated, and another, such as one within a ligand or the loss of H2 or HX, may need less.", "breaks": [{"parts": [{"species": "Ru", "name": "ruthenium atom", "spins": {"Ru": "quintet", "Ru⁺": "quartet", "Ru⁻": "quartet"}, "in_ωB97M-V_eV": {"adiabatic ionisation energy": 6.88, "adiabatic electron affinity": 0.95}}, {"species": "NMe2", "name": "dimethylaminyl radical", "spins": {"NMe2": "doublet", "NMe2⁺": "singlet", "NMe2⁻": "singlet"}, "in_ωB97M-V_eV": {"adiabatic ionisation energy, to NMe2⁺ (rearranged)": 5.76, "adiabatic electron affinity": 0.47}, "notes": ["NMe2⁺ has 1 stretched or broken C–H bond (1.97 Å) and 1 new N–H contact at a bonding distance (1.02 Å).", "In the search's def2-SVP, the lowest form with the neutral's bonds is a triplet 3.2 eV higher, which may not be a minimum."]}], "thresholds": [{"bond dissociation energy at 0 K": "Ru(NMe2) → Ru + NMe2", "eV": {"ωB97M-V": 2.33, "PBE0-D3(BJ)": 2.19, "r²SCAN-D4": 2.3, "B2GP-PLYP-D3(BJ)": 2.3, "CCSD(T)": 2.3}, "agreement": "They agree on its sign, and span 0.14 eV (6% of ωB97M-V's).", "of_which_eV": {"zero-point": -0.09, "spin–orbit": 0.01}}, {"dissociative ionisation": "e⁻ + Ru(NMe2) → Ru⁺ + NMe2 + 2 e⁻", "eV": {"ωB97M-V": 9.21, "PBE0-D3(BJ)": 9.5, "r²SCAN-D4": 9.81, "B2GP-PLYP-D3(BJ)": 9.45, "CCSD(T)": 9.51}, "agreement": "They agree on its sign, and span 0.60 eV (7% of ωB97M-V's).", "of_which_eV": {"zero-point": -0.09, "spin–orbit": -0.14}, "dissociation_energy_of_Ru(NMe2)⁺_into_these_in_ωB97M-V_eV": 2.46}, {"dissociative ionisation": "e⁻ + Ru(NMe2) → Ru + NMe2⁺ (rearranged) + 2 e⁻", "eV": {"ωB97M-V": 8.09, "PBE0-D3(BJ)": 8.08, "r²SCAN-D4": 8.29, "B2GP-PLYP-D3(BJ)": 8.03, "CCSD(T)": 8.03}, "agreement": "They agree on its sign, and span 0.26 eV (3% of ωB97M-V's).", "of_which_eV": {"zero-point": 0.06, "spin–orbit": 0.01}, "dissociation_energy_of_Ru(NMe2)⁺_into_these_in_ωB97M-V_eV": 1.34}, {"dissociative attachment": "e⁻ + Ru(NMe2) → Ru⁻ + NMe2", "eV": {"ωB97M-V": 1.38, "PBE0-D3(BJ)": 1.42, "r²SCAN-D4": 1.46, "B2GP-PLYP-D3(BJ)": 1.44, "CCSD(T)": 1.27}, "agreement": "They agree on its sign, and span 0.19 eV (14% of ωB97M-V's).", "of_which_eV": {"zero-point": -0.09, "spin–orbit": 0.01}, "dissociation_energy_of_Ru(NMe2)⁻_into_these_in_ωB97M-V_eV": 2.06}, {"dissociative attachment": "e⁻ + Ru(NMe2) → Ru + NMe2⁻", "eV": {"ωB97M-V": 1.86, "PBE0-D3(BJ)": 1.79, "r²SCAN-D4": 1.9, "B2GP-PLYP-D3(BJ)": 1.83, "CCSD(T)": 1.79}, "agreement": "They agree on its sign, and span 0.11 eV (6% of ωB97M-V's).", "of_which_eV": {"zero-point": -0.16, "spin–orbit": 0.01}, "dissociation_energy_of_Ru(NMe2)⁻_into_these_in_ωB97M-V_eV": 2.54}, {"ion pair": "e⁻ + Ru(NMe2) → Ru⁻ + NMe2⁺ (rearranged) + e⁻", "eV": {"ωB97M-V": 7.14, "PBE0-D3(BJ)": 7.3, "r²SCAN-D4": 7.45, "B2GP-PLYP-D3(BJ)": 7.17, "CCSD(T)": 7.0}, "agreement": "They agree on its sign, and span 0.45 eV (6% of ωB97M-V's).", "of_which_eV": {"zero-point": 0.06, "spin–orbit": 0.01}}]}], "notes": ["In ωB97M-V the lowest dissociative ionisation here is e⁻ + Ru(NMe2) → Ru + NMe2⁺ (rearranged) + 2 e⁻, at 8.09 eV. It's the lowest in the other methods too.", "Of the thresholds given, the lowest whose ion keeps its own bonds is e⁻ + Ru(NMe2) → Ru⁺ + NMe2 + 2 e⁻, at 9.21 eV.", "In ωB97M-V the lowest dissociative attachment here is e⁻ + Ru(NMe2) → Ru⁻ + NMe2, at 1.38 eV. It's the lowest in the other methods too."]}, "structures": [{"species": "Ru(NMe2)", "spin": "quartet", "⟨S²⟩_in_ωB97M-V": 3.76, "spins_relaxed": ["doublet", "quartet", "sextet"], "electronic_energies_of_other_low_spins_over_this_one_eV": {"doublet": {"ωB97M-V": 0.42, "PBE0-D3(BJ)": 0.46, "r²SCAN-D4": 0.37, "B2GP-PLYP-D3(BJ)": 0.52, "note": "This is a mixture of spins (⟨S²⟩ is 1.49 in ωB97M-V), so the pure doublet's gap may differ much."}}, "starts_relaxed": {"by the learned potential": 54, "by DFT": 3}, "in_ωB97X-D3(BJ)": {"parts": [{"part": "Ru", "count": 1, "Hirshfeld_charge_e": 0.2, "Hirshfeld_spin": 2.71}, {"part": "NMe2", "count": 1, "distances_Å": {"Ru–N": 1.889}, "Hirshfeld_charge_e": -0.2, "Hirshfeld_spin": 0.29}], "zero_point_energy_eV": 2.205, "atoms_Å": "Ru 0.000 0.000 0.000; C -0.972 1.847 -2.075; N -1.078 1.378 -0.713; C -2.090 2.072 0.048; H -1.918 1.718 -2.623; H -0.711 2.916 -2.116; H -0.197 1.292 -2.609; H -1.881 3.152 0.108; H -2.133 1.682 1.068; H -3.088 1.953 -0.402"}}, {"species": "Ru(NMe2)⁺", "spin": "quintet", "⟨S²⟩_in_ωB97M-V": 6.01, "spins_relaxed": ["singlet", "triplet", "quintet", "septet"], "electronic_energies_of_other_low_spins_over_this_one_eV": {"triplet": {"ωB97M-V": -0.07, "PBE0-D3(BJ)": 0.04, "r²SCAN-D4": 0.04, "B2GP-PLYP-D3(BJ)": 0.08, "note": "This is a mixture of spins (⟨S²⟩ is 2.45 in ωB97M-V), so the pure triplet's gap may differ much."}, "singlet": {"ωB97M-V": 0.03, "PBE0-D3(BJ)": 0.26, "r²SCAN-D4": 0.24, "B2GP-PLYP-D3(BJ)": -0.01, "note": "This is a mixture of spins (⟨S²⟩ is 0.38 in ωB97M-V), so the pure singlet's gap may differ much."}}, "starts_relaxed": {"by the learned potential": 34, "by DFT": 7}, "in_ωB97X-D3(BJ)": {"parts": [{"part": "Ru", "count": 1, "Hirshfeld_charge_e": 0.75, "Hirshfeld_spin": 3.2}, {"part": "NMe2", "count": 1, "distances_Å": {"Ru–N": 1.929}, "Hirshfeld_charge_e": 0.25, "Hirshfeld_spin": 0.8}], "zero_point_energy_eV": 2.194, "atoms_Å": "Ru 0.000 0.000 0.000; C 1.331 0.759 2.538; N 1.471 0.121 1.242; C 2.810 -0.340 0.928; H 0.318 1.139 2.681; H 2.043 1.586 2.629; H 1.546 0.030 3.328; H 2.858 -0.743 -0.085; H 3.099 -1.128 1.632; H 3.524 0.485 1.024"}}, {"species": "Ru(NMe2)⁻", "spin": "triplet", "⟨S²⟩_in_ωB97M-V": 2.46, "spins_relaxed": ["singlet", "triplet", "quintet"], "electronic_energies_of_other_low_spins_over_this_one_eV": {"quintet": {"ωB97M-V": 0.17, "PBE0-D3(BJ)": 0.12, "r²SCAN-D4": 0.09, "B2GP-PLYP-D3(BJ)": 0.0}, "singlet": {"ωB97M-V": 0.45, "PBE0-D3(BJ)": 0.4, "r²SCAN-D4": 0.33, "B2GP-PLYP-D3(BJ)": 0.45, "note": "This is a mixture of spins (⟨S²⟩ is 1.09 in ωB97M-V), so the pure singlet's gap may differ much. It's probably about twice as large."}}, "starts_relaxed": {"by the learned potential": 24, "by DFT": 5}, "in_ωB97X-D3(BJ)": {"parts": [{"part": "Ru", "count": 1, "Hirshfeld_charge_e": -0.53, "Hirshfeld_spin": 1.85}, {"part": "NMe2", "count": 1, "distances_Å": {"Ru–N": 1.937}, "Hirshfeld_charge_e": -0.48, "Hirshfeld_spin": 0.15}], "zero_point_energy_eV": 2.172, "atoms_Å": "Ru 0.000 0.000 0.000; C -1.044 1.816 -2.128; N -1.145 1.359 -0.771; C -2.190 2.030 -0.051; H -1.981 1.652 -2.699; H -0.824 2.901 -2.192; H -0.242 1.283 -2.644; H -2.030 3.126 -0.002; H -2.239 1.654 0.974; H -3.186 1.878 -0.515"}}], "notes_on_the_results": {"doubts": ["The methods disagree on the spin of Ru(NMe2)⁺: the triplet is lower in ωB97M-V, by up to 0.07 eV. The relaxed Ru(NMe2)⁺ is taken as the quintet in every method.", "The singlet of Ru(NMe2)⁺ lies too close to its quintet to be sure of its spin.", "In ωB97M-V, Ru(NMe2)⁻ is a mixture of spins (⟨S²⟩ is 2.46, against 2.00 for a pure triplet), and no energy is corrected for that.", "The lowest state of Ru(NMe2)⁺ at the neutral's structure differs from the neutral's by more than one electron's orbital, so a spectrum's first strong band may be another's.", "In ωB97M-V, Ru(NMe2)⁻ at the neutral's structure is a mixture of spins (⟨S²⟩ is 2.36, against 2.00 for a pure triplet), and no energy is corrected for that."]}, "run_times": ["search over shapes, conformers and spins, with the learned potential OrbMol-v2 (10 atoms): 30 s on 4 vCPUs (AMD EPYC).", "ωB97X-D3(BJ) relaxations of a neutral species, with its vibrations, and its single points in four functionals and with spin–orbit coupling, and its ions at that structure, its Hartree–Fock orbitals and its dipole in small fields, in PySCF, 3 runs (1 to 10 atoms): 232 to 1,782 s each on 4 vCPUs (AMD EPYC).", "CCSD(T) in a quadruple-zeta basis, in PySCF, 6 runs (10 atoms): 669 to 1,251 s each on 16 vCPUs (AMD EPYC, Intel Xeon).", "search over the ions' shapes, conformers and spins, with the learned potential OrbMol-v2, 2 runs (9 to 10 atoms): 27 to 78 s each on 4 vCPUs (AMD EPYC).", "ωB97X-D3(BJ) relaxations of a cation, with its vibrations, and its single points in four functionals and with spin–orbit coupling, in PySCF, 3 runs (1 to 10 atoms): 106 to 1,375 s each on 4 vCPUs (AMD EPYC, Intel Xeon).", "ωB97X-D3(BJ) relaxations of an anion, with its vibrations, and its single points in four functionals and with spin–orbit coupling, in PySCF, 3 runs (1 to 10 atoms): 84 to 2,240 s each on 4 vCPUs (AMD EPYC).", "CCSD(T) in a quadruple-zeta basis, in PySCF, 6 runs (1 to 9 atoms): 30 to 250 s each on 4 vCPUs (AMD EPYC, Intel Xeon)."]}